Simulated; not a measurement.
{"material": "amorphous Si₇₁H₂₄B₅ at 1.995 g/cm³", "family": "covalent amorphous films", "design": {"base": "Si", "second": "B", "second_percent": 5, "third": "H", "third_percent": 24, "fourth": null, "fourth_percent": 0, "packing": 90}, "nominal_atomic_percent": {"B": 5.0, "H": 24.0, "Si": 71.0}, "method": "One cell of this glass, which learned potentials quenched from the melt and DFT then relaxed. One cell's values scatter about the glass's. Springs hindered gas molecules from forming while it was hot, and where there is Si they also hinder any O from bonding to C or H. The density is an input. So fast a quench leaves far more dangling bonds than a real film has, and the composition may really crystallise or unmix. VASP then calculated the cells in r²SCAN+rVV10 at one k-point, without spin. A cell counts as relaxed if no force is over 0.15 eV/Å. A learned potential proposes how the ions follow a strain or a field, and directions in which it slides are pinned. That can leave one cell's modulus a fifth too high. The moduli are Voigt's averages, an upper bound. Neighbours are counted within 0.4 Å of the sum of their covalent radii but not across four-membered rings, and their means are over the atoms other than hydrogen. The mean bond length averages each kind of bond's median, and leaves out bonds to hydrogen. The formation energy is from the elements' crystals and molecules, whose runs had their own cutoff and k-meshes, with no correction. The electrons' responses are plain r²SCAN's. The spectrum is of independent electrons on a finer mesh, with the empty bands raised by HSE06's shift. The index is at 633 nm, from ε∞ in a finite field, with that spectrum's dispersion. A defect's absorption can pull a cell's index below √ε∞.", "check_against_measurements": {"summary": "Against measurements on deposited films, at their measured densities, this method's mean error, and its root-mean-square error in a change, were: Young's modulus 15% high and 31% (9 cases, and 4 with no value); index 31% high and 76% (10 cases, and 7 with no value); dielectric constant κ 4% low and 23% (13 cases, and 1 with no value). Over amorphous materials of all sorts, they were 1% high and 2% for 50 bond lengths, and 1% high and 13% for 53 coordination numbers. The index did no better than predicting no change. No formation energy or thermal conductivity was compared.", "properties": {"Young's modulus": {"bar": "missed, with an error in a change of 31%, against a bar of 22% and 143% for predicting no change", "least_change_taken_as_resolved": "37%"}, "dielectric constant κ": {"bar": "missed, with an error in a change of 23%, against a bar of 15% and 40% for predicting no change", "least_change_taken_as_resolved": "27%"}, "mean bond length": {"bar": "missed, with an error in a change of 2.7% among films, against a bar of 2% and 22% for predicting no change", "least_change_taken_as_resolved": "4%"}, "mean coordination number": {"bar": "missed, with an error in a change of 13% (15% among films), against a bar of 10% and 69% for predicting no change", "least_change_taken_as_resolved": "17%"}}, "failed": {"refractive index": "an error in a change of 76%, against a bar of 3.5% and 18% for predicting no change"}}, "caution": "Some of these results are doubtful; see the notes after them.", "atoms_in_the_cell": {"B": 6, "H": 28, "Si": 84}, "density_g_per_cm3": 1.995, "youngs_modulus_gpa": 82.652, "mean_coordination": 3.989, "mean_bond_length_angstrom": 2.334, "formation_energy_ev_per_atom": 0.209, "pressure_gpa": -0.252, "static_dielectric_constant": 11.75, "refractive_index": 3.473, "bulk_modulus_gpa": 53.07, "shear_modulus_gpa": 33.316, "electronic_dielectric_constant": 10.869, "hse06_gap_between_levels_at_gamma_ev": 0.829, "failures": [], "structure_from_the_learned_potential": {"cubic_cell_side_angstrom": 12.685, "positions_angstrom": {"B": [[12.329, 10.543, 9.242], [0.345, 8.089, 3.264], [1.446, 0.005, 7.464], [10.436, 7.656, 9.625], [0.065, 4.003, 3.439], [2.921, 7.445, 0.013]], "H": [[2.307, 9.921, 0.447], [1.457, 0.23, 11.006], [0.824, 11.87, 6.855], [6.537, 0.404, 9.933], [10.009, 11.843, 5.141], [0.097, 7.688, 2.16], [0.199, 6.96, 4.026], [2.486, 0.362, 3.374], [2.664, 8.203, 11.808], [10.62, 6.544, 3.904], [12.521, 12.125, 0.558], [10.088, 7.984, 8.516], [9.596, 7.094, 10.271], [11.591, 4.292, 3.655], [12.189, 8.74, 3.811], [0.02, 11.418, 9.984], [3.526, 0.227, 9.474], [2.073, 7.381, 0.867], [9.978, 8.624, 2.619], [0.132, 8.317, 7.002], [2.212, 10.173, 10.951], [0.497, 10.18, 8.482], [1.714, 10.473, 5.815], [10.543, 6.732, 1.719], [12.513, 8.614, 11.534], [11.189, 9.799, 5.41], [0.86, 0.419, 8.43], [12.038, 10.924, 2.578]], "Si": [[7.773, 12.595, 0.574], [8.788, 9.229, 1.958], [12.453, 3.166, 1.648], [9.846, 5.656, 4.805], [8.013, 0.611, 9.947], [2.306, 8.7, 3.355], [11.15, 4.491, 6.339], [11.474, 4.465, 12.519], [2.122, 1.536, 11.268], [7.343, 0.574, 2.787], [8.838, 11.144, 9.552], [5.274, 11.905, 7.449], [10.377, 2.871, 11.198], [0.704, 5.293, 6.51], [10.162, 10.663, 6.053], [4.497, 1.317, 11.212], [6.027, 6.183, 2.127], [5.555, 5.175, 6.686], [6.46, 7.305, 4.162], [6.375, 8.128, 11.656], [4.85, 7.638, 0.652], [8.745, 1.946, 8.171], [10.862, 4.723, 8.584], [10.844, 1.004, 7.783], [7.172, 9.469, 3.625], [5.165, 2.719, 0.251], [7.969, 4.982, 1.471], [8.513, 4.116, 3.625], [4.546, 6.804, 5.405], [4.462, 11.474, 1.503], [5.561, 1.491, 7.309], [4.567, 11.871, 5.185], [4.816, 3.131, 4.039], [2.927, 8.014, 8.6], [8.561, 1.664, 11.967], [5.447, 10.129, 10.701], [1.751, 1.587, 6.236], [3.104, 11.929, 8.4], [6.691, 10.569, 8.79], [4.121, 8.655, 6.677], [6.203, 6.476, 9.967], [2.992, 10.071, 5.18], [5.313, 1.706, 2.322], [8.272, 7.065, 5.779], [3.041, 6.508, 3.728], [9.822, 6.137, 0.565], [6.399, 8.955, 7.202], [5.603, 12.011, 12.173], [3.883, 6.125, 9.659], [3.175, 10.03, 9.83], [5.3, 2.688, 9.375], [3.311, 4.045, 0.578], [9.528, 11.083, 0.749], [3.336, 9.4, 1.385], [12.103, 6.504, 9.49], [5.971, 11.445, 3.363], [8.199, 9.405, 5.707], [1.152, 3.164, 9.804], [0.823, 7.266, 7.795], [7.235, 3.53, 12.462], [4.01, 4.281, 8.227], [11.689, 2.545, 9.303], [1.903, 3.556, 7.564], [2.737, 5.727, 11.72], [10.781, 11.349, 8.21], [4.148, 4.865, 2.588], [7.555, 1.915, 6.173], [11.52, 11.964, 1.65], [1.022, 5.551, 4.214], [6.872, 4.278, 10.305], [10.937, 2.197, 5.767], [8.594, 8.136, 12.534], [6.735, 3.827, 5.153], [9.004, 3.844, 9.527], [11.617, 9.123, 10.439], [9.667, 9.9, 11.401], [6.943, 6.735, 7.73], [9.205, 1.837, 3.958], [11.364, 1.348, 2.749], [0.553, 5.149, 11.033], [1.821, 2.23, 0.802], [3.963, 1.515, 5.54], [0.195, 2.202, 4.46], [3.168, 0.675, 2.083]]}}, "structure_relaxed_by_dft": {"cubic_cell_side_angstrom": 12.685, "positions_angstrom": {"B": [[12.297, 10.425, 9.185], [0.316, 7.977, 3.32], [1.393, 0.01, 7.499], [10.392, 7.151, 9.519], [0.09, 4.015, 3.458], [3.021, 7.629, 0.165]], "H": [[1.767, 10.1, 0.52], [1.435, 0.227, 10.999], [0.753, 11.848, 6.933], [6.584, 0.463, 9.973], [9.827, 12.046, 5.239], [0.132, 7.475, 2.233], [0.191, 6.959, 4.217], [2.464, 0.321, 3.325], [2.731, 8.265, 11.86], [10.723, 6.53, 3.829], [12.546, 12.169, 0.396], [10.041, 7.682, 8.495], [9.589, 6.831, 10.342], [11.614, 4.327, 3.681], [12.084, 8.613, 3.77], [12.538, 11.155, 10.146], [3.498, 0.254, 9.461], [2.117, 7.274, 0.887], [9.926, 8.574, 2.67], [0.049, 8.362, 7.02], [2.232, 10.173, 10.988], [0.589, 10.197, 8.525], [1.666, 10.487, 5.858], [10.57, 6.81, 1.724], [12.517, 8.48, 11.455], [11.179, 10.078, 5.261], [0.822, 0.425, 8.493], [12.184, 10.908, 2.414]], "Si": [[7.825, 12.556, 0.577], [8.797, 9.216, 1.939], [12.513, 3.194, 1.659], [9.897, 5.694, 4.733], [8.063, 0.607, 10.009], [2.231, 8.715, 3.373], [11.129, 4.591, 6.37], [11.525, 4.511, 12.572], [2.134, 1.514, 11.275], [7.321, 0.536, 2.793], [8.867, 11.145, 9.533], [5.256, 11.878, 7.445], [10.405, 2.918, 11.283], [0.719, 5.319, 6.52], [10.115, 10.799, 6.021], [4.505, 1.284, 11.253], [6.097, 6.116, 2.153], [5.579, 5.174, 6.684], [6.457, 7.342, 4.143], [6.413, 8.079, 11.555], [4.965, 7.36, 0.512], [8.859, 1.956, 8.29], [10.726, 4.934, 8.598], [10.964, 1.084, 7.833], [7.157, 9.503, 3.578], [5.181, 2.722, 0.262], [8.037, 4.96, 1.445], [8.612, 4.089, 3.57], [4.551, 6.813, 5.402], [4.384, 11.353, 1.412], [5.394, 1.5, 7.377], [4.525, 11.873, 5.18], [4.801, 3.104, 4.046], [2.949, 8.076, 8.572], [8.609, 1.656, 12.024], [5.457, 10.124, 10.679], [1.688, 1.578, 6.242], [3.074, 11.947, 8.406], [6.719, 10.572, 8.771], [4.136, 8.7, 6.644], [6.242, 6.454, 9.86], [2.927, 10.099, 5.179], [5.312, 1.689, 2.313], [8.318, 7.107, 5.686], [3.053, 6.548, 3.721], [9.875, 6.161, 0.584], [6.411, 8.991, 7.151], [5.632, 11.978, 12.174], [3.908, 6.188, 9.612], [3.171, 10.062, 9.837], [5.247, 2.69, 9.433], [3.358, 4.076, 0.598], [9.604, 11.028, 0.682], [2.896, 9.461, 1.263], [12.323, 6.575, 9.562], [5.877, 11.414, 3.319], [8.207, 9.457, 5.654], [1.233, 3.2, 9.826], [0.852, 7.334, 7.739], [7.25, 3.516, 12.463], [3.999, 4.293, 8.213], [11.713, 2.718, 9.369], [1.896, 3.57, 7.55], [2.853, 5.834, 11.76], [10.815, 11.385, 8.195], [4.159, 4.876, 2.62], [7.36, 2.264, 6.569], [11.598, 11.962, 1.533], [1.047, 5.555, 4.225], [6.842, 4.262, 10.311], [10.922, 2.26, 5.807], [8.57, 8.08, 12.539], [6.77, 3.854, 5.036], [9.007, 3.861, 9.642], [11.621, 8.956, 10.336], [9.643, 9.787, 11.336], [6.997, 6.773, 7.642], [9.363, 1.833, 3.823], [11.452, 1.32, 2.677], [0.65, 5.155, 11.117], [1.85, 2.254, 0.79], [3.896, 1.519, 5.541], [0.148, 2.197, 4.469], [3.185, 0.632, 2.051]]}}, "notes_on_the_results": {"known_limit": "A later test found that the cells of amorphous Si₇₁H₂₄B₅ at 1.995 g/cm³ (a packing of 90) have partly unmixed. On average, Si is 93% of the atoms in a cell's richer half and 53% in the other, where a random mix would give about 78% and 64%. The means over the cells may therefore depend on their size, and needn't be a uniform film's. "}, "run_times": ["melt and quenches on learned NEPs in LAMMPS, and an anneal on PET-MAD-S 1.6, 6 runs (117 to 123 atoms): 2,581 to 3,080 s each on 4 vCPUs (Intel Xeon).", "r²SCAN+rVV10 relaxation in VASP, 6 runs (117 to 123 atoms): 273 to 544 s each on 16 vCPUs (AMD EPYC, Intel Xeon).", "r²SCAN response to a field in VASP, 4 runs (117 to 123 atoms): 831 to 1,766 s each on 16 vCPUs (AMD EPYC, Intel Xeon).", "r²SCAN+rVV10 force constants in VASP, 4 runs (117 to 123 atoms): 357 to 834 s each on 16 vCPUs (AMD EPYC, Intel Xeon).", "r²SCAN+rVV10 elastic constants in VASP, 6 runs (117 to 123 atoms): 661 to 1,071 s each on 16 vCPUs (AMD EPYC, Intel Xeon).", "HSE06 levels in VASP, 4 runs (117 to 123 atoms): 74 to 199 s each on 16 vCPUs (AMD EPYC).", "r²SCAN optical spectrum in VASP, 4 runs (117 to 123 atoms): 269 to 443 s each on 16 vCPUs (AMD EPYC, Intel Xeon)."]}